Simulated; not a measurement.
{"formula": "Sc2Pd9Cu", "space_group": "P4/mmm", "property": "plasma frequency and Fermi velocity", "method": {"name": "r²SCAN", "program": "The DFT code and BoltzTraP2 26.3.1", "known_error": "In our tests on 28 metals, its plasma frequencies missed the measured ones by 13% in the median and were mostly too high, most of all in the magnets Fe and FeSn, at 1.7 and 2.6 times the measured."}, "notes": ["BoltzTraP2 interpolated the bands from 4908 irreducible k-points. The sums over the Fermi surface are at 300 K, without spin–orbit coupling. The plasma frequency is Drude's, unscreened. All electrons are taken to have one mean free path λ, which isn't calculated. Correlations that make electrons heavier are left out."], "structure": {"cell": {"a": 3.936, "c": 11.776}, "sites": [["Sc", "2g", 0, 0, 0.3279], ["Pd", "1c", 0.5, 0.5, 0], ["Pd", "2e", 0, 0.5, 0.5], ["Pd", "2h", 0.5, 0.5, 0.3309], ["Pd", "4i", 0, 0.5, 0.1604], ["Cu", "1a", 0, 0, 0]], "relaxed_in": "r²SCAN", "starting_structure": "a calculated one from the Alexandria database"}, "values": {"plasma_frequency_eV": 3.8, "rms_fermi_velocity_1e5_m_per_s": 2.86, "resistivity_times_mean_free_path_1e-16_ohm_m2": 12.0, "lowest_plasma_frequency_eV": 3.16, "highest_plasma_frequency_eV": 4.08, "resistivity_times_mean_free_path_along_best_axis_1e-16_ohm_m2": 11.1, "resistivity_times_mean_free_path_along_worst_axis_1e-16_ohm_m2": 14.4}, "ground_state": {"method": "r²SCAN", "program": "dft", "energy_above_hull_meV_per_atom": 26, "magnetic_order": "none"}, "notes_on_the_results": {"notes": ["The plasma frequency is 4.08 eV in the ab plane and 3.16 along c, with a root mean square of 3.80. On their own k-mesh, these sums have 1.03 states per eV and atom at the Fermi level.", "The resistivity times λ is 11.1 × 10⁻¹⁶ Ω m² in the ab plane and 14.4 along c, with a harmonic mean of 12.0."]}, "run_times": {"this_property": ["r²SCAN single point with band energies (12 atoms, 256 k-points, bands at 56 k-points): 28 s on 4 vCPUs (Intel Xeon).", "r²SCAN single point with band energies, 18 runs (12 atoms, 256 k-points): from 11 s (bands at 126 k-points) to 34 s (bands at 320 k-points) on 16 vCPUs, summing to 7.0 min.", "BoltzTraP2, band interpolation and Boltzmann transport, 5 runs (12 atoms, 9 bands): from 4 s (56 irreducible k-points) to 28 s (1,800 irreducible k-points) on 4 vCPUs (AMD EPYC), summing to 51 s.", "BoltzTraP2, band interpolation and Boltzmann transport (12 atoms, 9 bands, 4,908 irreducible k-points): 2.5 min on 32 vCPUs (AMD EPYC).", "Together these used 3.3 vCPU-hours."]}}